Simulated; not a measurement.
{"formula": "SrIr4Sn6", "space_group": "I-42m", "property": "Bader charges", "method": {"name": "r²SCAN, with Bader's analysis of the density", "program": "our DFT code", "known_error": "In our tests on over 100 crystals, our DFT code's and VASP's mean charges of an element differed by 0.01 e in the median, and by about 0.3 e at most, in perchlorates, where our DFT code's match a calculation with all the electrons."}, "notes": ["A Bader charge is not an oxidation state: in a salt it's usually smaller, and in an alloy it also counts how the atoms share the space.", "Our own script averages the atoms' charges, and gives any maximum of the density on a bond between two like atoms of a non-metal or metalloid to those atoms.", "Electrons between the atoms, as in an electride, count as an atom's unless the density has a maximum there.", "The values leave out spin–orbit coupling."], "values": {"mean_charges_e": {"Sr": 1.39, "Ir": -1.17, "Sn": 0.55}, "mean_basin_volumes_Å3": {"Sr": 18.1, "Ir": 23.1, "Sn": 21.6}}, "structure": {"cell": {"a": 7.044, "c": 9.684}, "sites": [["Sr", "2a", 0, 0, 0], ["Ir", "8i", 0.1793, 0.1793, 0.419], ["Sn", "4c", 0, 0.5, 0], ["Sn", "8i", 0.1694, 0.1694, 0.7002]], "relaxed_in": "r²SCAN", "starting_structure": "a calculated one, made by putting other elements into a structure from the Materials Project or the Crystallography Open Database and relaxing it with the learned potential PET-OMat"}, "ground_state": {"method": "r²SCAN", "program": "our DFT code", "energy_above_hull_meV_per_atom": 0, "magnetic_order": "none"}, "run_times": {"this_property": ["Our DFT code, r²SCAN single point with Bader charges (11 atoms, 7×7×7 k-mesh): 45 s on 4 vCPUs (AMD EPYC)."]}}